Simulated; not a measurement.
{"formula": "Li3Cu2FeO6", "space_group": "C2/m", "property": "orbital make-up of the electronic states", "method": {"name": "r²SCAN+U (U = 3 eV on Cu and 2.5 eV on Fe), with Löwdin's projections of the states", "program": "our DFT code", "known_error": "In our tests on eleven compounds of Cr to Ni, VASP's U, which acts on other orbitals than our DFT code's, gave the d states 1 to 9 points more of the valence edge, in one made the lowest empty state another band's, and moved the d states' centre up by up to 0.4 eV and the anion's p down by up to 0.6 in the five where those were compared, while another choice of orbitals often changes a share by 10 to 60% of itself."}, "notes": ["Our DFT code projects the states on free atoms' orbitals, made orthogonal by Löwdin's method, and our own script averages over energy, so counts and shares are approximate.", "A shell's centre is the mean energy of the middle 80% of its filled states, over all its element's atoms, and its marks are the means around their 10% and 90% points. Its count includes its share of the bonds, so a formally empty shell has one too.", "What a shell has below the lowest energy that is counted, as in the 2s bands of N, O and F, is left out, so its count can be short.", "Energies are from the valence-band top, and states are counted down to −12 eV. A shell may have gaps between its marks, so its centre is a mean and needn't be a level. Weight in a distant band can pull a mark far out, and the centre too.", "The U lowers the filled states of the shell that it acts on and raises the empty ones, so these figures depend on its size.", "The shares of the highest filled and the lowest empty state are means over any states that are degenerate with them. Those within 0.3 eV can differ, since a flatter band nearby can outweigh that state.", "The rest of the states lies in shells that aren't named, such as most elements' outer s, or in no orbital, as between the atoms. Most metals' empty p shells aren't projected on, so their neighbours' counts and shares take in part of that weight.", "The remaining notes are on the crystal's structure and ground state.", "In our tests on ten oxides and oxychlorides of divalent Cu, the gap in r²SCAN with a U missed measured ones by 0.4 eV on average, and was from 1.0 too narrow to 0.4 too wide.", "r²SCAN+U can choose the wrong magnetic order, or give one to a crystal that really has none.", "Where Cu is beyond divalent, the gap and the moments can be false: r²SCAN with a U gave both to LaCuO₃, whose films are paramagnetic metals (Wang et al., arXiv:2504.07369, 2025)."], "structure": {"cell": {"a": 12.737, "b": 2.912, "c": 5.837, "beta": 103.77}, "sites": [["Li", "2a", 0, 0, 0], ["Li", "4i", 0.3292, 0, 0.667], ["Cu", "4i", 0.3329, 0, 0.1649], ["Fe", "2c", 0, 0, 0.5], ["O", "4i", 0.1641, 0, 0.5971], ["O", "4i", 0.1725, 0, 0.0709], ["O", "4i", 0.4961, 0, 0.2572]], "relaxed_in": "r²SCAN+U (U = 3 eV on Cu and 2.5 eV on Fe)", "starting_structure": "a calculated one from the Materials Project"}, "values": {"filled_shells": {"Cu 3d": {"electrons_per_atom": 9.0, "centre_eV": -5.02, "lower_mark_eV": -6.8, "upper_mark_eV": -2.6}, "Fe 3d": {"electrons_per_atom": 5.7, "centre_eV": -5.67, "lower_mark_eV": -7.2, "upper_mark_eV": -1.9}, "O 2p": {"electrons_per_atom": 5.2, "centre_eV": -2.91, "lower_mark_eV": -6.0, "upper_mark_eV": -0.9}}, "shares_within_0.3_eV_of_the_valence_band_top_percent": {"O 2p": 80, "Fe 3d": 16, "Cu 3d": 3, "the rest": 2}, "shares_within_0.3_eV_of_the_conduction_band_bottom_percent": {"O 2p": 46, "Cu 3d": 46, "Fe 3d": 3, "the rest": 5}, "shares_of_the_highest_filled_state_percent": {"O 2p": 80, "Fe 3d": 17, "Cu 3d": 2, "the rest": 1}, "shares_of_the_lowest_empty_state_percent": {"Cu 3d": 48, "O 2p": 41, "Fe 3d": 4, "the rest": 7}}, "ground_state": {"method": "r²SCAN+U", "program": "our DFT code", "energy_above_hull_meV_per_atom": 18, "magnetic_order": "antiferromagnetic"}, "run_times": {"this_property": ["Our DFT code, r²SCAN+U single point with density of states (24 atoms, 10×10×10 k-mesh, 20×20×20 k-mesh for the density of states, spin-polarised): 9.1 min on 16 vCPUs (AMD EPYC)."]}}